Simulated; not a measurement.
{"formula": "Zr2Ru12Si7", "space_group": "P-6", "property": "electric field gradients and quadrupole couplings", "method": {"name": "r²SCAN", "program": "dft", "known_error": "In our tests on 74 crystals, 83 quadrupole couplings of various elements lay typically 10% from the measured ones, and within 25% four times in five, though small ones can be far off."}, "notes": ["The gradients are for atoms at rest. Vzz is the tensor's principal value of largest size. A coupling is the size of eQVzz/h, for the isotope's tabulated quadrupole moment Q (Stone, IAEA, INDC(NDS)-0833, 2021). A site's number counts its element's sites in the structure's order."], "caution": "Some of these results are doubtful; see the notes after them.", "values": {"sites": {"Zr1": {"Vzz_1e21_V_per_m2": 1.04, "asymmetry": 0.0, "isotope": "91Zr", "quadrupole_coupling_size_MHz": 4.45, "highest_NQR_line_MHz": 1.33}, "Zr2": {"Vzz_1e21_V_per_m2": -2.16, "asymmetry": 0.0, "isotope": "91Zr", "quadrupole_coupling_size_MHz": 9.18, "highest_NQR_line_MHz": 2.75}, "Ru1": {"Vzz_1e21_V_per_m2": 2.2, "asymmetry": 0.78, "Vzz_axis": "at right angles to c", "isotope": "101Ru", "quadrupole_coupling_size_MHz": 24.5, "highest_NQR_line_MHz": 6.71}, "Ru2": {"Vzz_1e21_V_per_m2": 4.29, "asymmetry": 0.56, "Vzz_axis": "at right angles to c", "isotope": "101Ru", "quadrupole_coupling_size_MHz": 47.7, "highest_NQR_line_MHz": 13.6}, "Ru3": {"Vzz_1e21_V_per_m2": 6.82, "asymmetry": 0.8, "Vzz_axis": "at right angles to c", "isotope": "101Ru", "quadrupole_coupling_size_MHz": 75.9, "highest_NQR_line_MHz": 20.7}, "Ru4": {"Vzz_1e21_V_per_m2": 8.3, "asymmetry": 0.87, "Vzz_axis": "at right angles to c", "isotope": "101Ru", "quadrupole_coupling_size_MHz": 92.4, "highest_NQR_line_MHz": 24.9}, "Si1": {"Vzz_1e21_V_per_m2": 2.35, "asymmetry": 0.0}, "Si2": {"Vzz_1e21_V_per_m2": -2.59, "asymmetry": 0.9}, "Si3": {"Vzz_1e21_V_per_m2": 1.52, "asymmetry": 0.82}}}, "structure": {"cell": {"a": 9.446, "c": 3.887}, "sites": [["Zr", "1a", 0, 0, 0], ["Zr", "1d", "1/3", "2/3", 0.5], ["Ru", "3j", 0.0967, 0.3943, 0], ["Ru", "3j", 0.3872, 0.2107, 0], ["Ru", "3k", 0.0503, 0.7699, 0.5], ["Ru", "3k", 0.5548, 0.1223, 0.5], ["Si", "1e", "2/3", "1/3", 0], ["Si", "3j", 0.081, 0.6293, 0], ["Si", "3k", 0.2656, 0.0429, 0.5]], "relaxed_in": "r²SCAN", "starting_structure": "a calculated one from the Alexandria database"}, "ground_state": {"method": "r²SCAN", "program": "dft", "energy_above_hull_meV_per_atom": 70, "magnetic_order": "none"}, "notes_on_the_results": {"notes": ["By Löwdin's projections, Ru2's d orbitals hold 7.43 electrons, and dxy + dx²−y² − (dxz + dyz)/2 − dz² is +0.06, with z along the axis of Vzz; Ru3's d orbitals hold 7.44 electrons, and dxy + dx²−y² − (dxz + dyz)/2 − dz² is −0.06, with z along the axis of Vzz; Ru4's d orbitals hold 7.35 electrons, and dxy + dx²−y² − (dxz + dyz)/2 − dz² is +0.07, with z along the axis of Vzz. These counts move charge from anions to cations, so they compare only between sites with like neighbours, and to about 0.03 electron. A positive imbalance makes Vzz more positive, but uneven p orbitals, which aren't counted, often outweigh it.", "At Zr1, Zr2, Si1, Si2 and Si3, a coarser mesh of k-points may change the gradient by up to a quarter, or by 0.04 × 10²¹ V/m² where it is small.", "Where the asymmetry is near 1, Vzz's sign and axis say little."]}, "run_times": {"this_property": ["r²SCAN single point with electric field gradients, 2 runs (21 atoms): 25 s (351 k-points) and 32 s (784 k-points) on 16 vCPUs (AMD EPYC).", "r²SCAN single point (21 atoms, 351 k-points): 29 s on 16 vCPUs (AMD EPYC).", "Together these used 23 vCPU-minutes."]}}